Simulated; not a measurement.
{"formula": "Ba2NiAgN", "space_group": "P4/mmm", "property": "relaxed structure and formation energy", "method": {"name": "r²SCAN", "program": "dft", "known_error": "On compounds other than oxides and halides in our tests, it missed measured formation enthalpies by 0.06 eV per atom and volumes by 1.6% on average. Its competing phases and elements may have used any of our builds. Put on one zero, their energies agreed within 0.13 meV per atom in nine of ten, but about one magnetic run in fifty ended in another state."}, "notes": ["A learned potential took the relaxation's first steps, and DFT finished it. No distortion of lower symmetry was looked for, except any that an order of spins or orbitals brings, so the crystal may be unstable against one.", "The hull is built from a list of measured and predicted phases of these elements, in the same method. Most of those were relaxed by a learned potential and then loosely by DFT, which in a few left the potential's cell as it was.", "In our tests the cohesive energies of 22 transition metals missed by 0.4 eV per atom on average, and a compound carries its elements' errors in proportion.", "The states at the Fermi level are averaged over about 0.1 eV.", "Our list of phases has no other structure of this formula, so none was compared."], "values": {"formation_energy_eV_per_atom": -0.417, "energy_above_hull_meV_per_atom": 42, "cohesive_energy_eV_per_atom": 3.69, "band_gap_eV": 0.0, "states_at_fermi_level_per_eV_per_atom": 0.43, "unenhanced_sommerfeld_coefficient_mJ_per_K2_per_mol_of_atoms": 1.01, "density_g_per_cm3": 6.31, "volume_Å3_per_atom": 23.98, "magnetic_order": "none", "dimensions_of_bonding": 3, "is_polar": false, "nearest_neighbours_Å": {"Ni–N": 1.78, "Ba–N": 2.9, "Ba–Ag": 3.4}, "neighbours": {"Ba": "2 N at 2.90 Å (180° apart), 4 Ni at 3.40 Å and 4 Ag at 3.40 Å", "Ni": "2 N at 1.78 Å (180° apart) and 8 Ba at 3.40 Å", "Ag": "8 Ba at 3.40 Å and 2 Ag at 3.56 Å", "N": "2 Ni at 1.78 Å (180° apart) and 4 Ba at 2.90 Å [NNi₂Ba₄ octahedron]"}, "shortest_distances_of_other_pairs_Å": {"Ba–Ba": 3.56, "Ni–Ni": 3.56}, "lowest_mixture_of_other_formulas": [{"formula": "BaNiN", "space_group": "Pnma", "share_of_atoms": 0.6, "formation_energy_eV_per_atom": -0.586, "structure_is_from": "the Materials Project"}, {"formula": "BaAg", "space_group": "Pnma", "share_of_atoms": 0.4, "formation_energy_eV_per_atom": -0.267, "structure_is_from": "the Materials Project"}], "energy_above_that_mixture_meV_per_atom": 42}, "structure": {"cell": {"a": 5.8, "c": 3.564}, "sites": [["Ba", "2e", 0, 0.5, 0.5], ["Ni", "1a", 0, 0, 0], ["Ag", "1c", 0.5, 0.5, 0], ["N", "1b", 0, 0, 0.5]], "relaxed_in": "r²SCAN", "before_relaxation": {"source": "a calculated one from the Alexandria database", "space_group": "P4/mmm", "cell": {"a": 5.855, "c": 3.611}, "sites": [["Ba", "2e", 0, 0.5, 0.5], ["Ni", "1a", 0, 0, 0], ["Ag", "1c", 0.5, 0.5, 0], ["N", "1b", 0, 0, 0.5]]}}, "notes_on_the_results": {"notes": ["The formation energy is relative to bcc Ba, ferromagnetic fcc Ni, fcc Ag and N₂ molecules.", "Weak moments appear on a coarse mesh of k-points, but not on the finest."]}, "run_times": {"relaxation_and_ground_state": ["The learned potential PET-OMat, first guess at the structure, which DFT may not use (5 atoms): 8 s on 4 vCPUs (AMD EPYC).", "r²SCAN single point, 15 runs: from 7 s (5 atoms, 72 k-points, spin-polarised) to 29 s (10 atoms, 126 k-points, spin-polarised, light settings) on 4 vCPUs (AMD EPYC), summing to 4.3 min.", "r²SCAN single point, 2 runs (10 atoms, 360 k-points, spin-polarised): 26 to 32 s each on 16 vCPUs (AMD EPYC).", "r²SCAN relaxation, 3 runs (5 atoms, 4 steps): from 18 s (720 k-points) to 23 s (300 k-points, spin-polarised) on 4 vCPUs (AMD EPYC), summing to 63 s.", "r²SCAN relaxation (10 atoms, 360 k-points, 4 steps): 15 s on 16 vCPUs (AMD EPYC).", "r²SCAN single point with band energies (5 atoms, 350 k-points, bands at 188 k-points): 13 s on 4 vCPUs (AMD EPYC).", "Together these used 42 vCPU-minutes."]}}